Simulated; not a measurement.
{"formula": "LaCuO3", "space_group": "P4/mbm", "property": "orbital make-up of the electronic states", "method": {"name": "r²SCAN, with Löwdin's projections of the states", "program": "our DFT code", "known_error": "In our tests on 61 crystals, our DFT code and VASP agreed within 0.05 eV on a centre and 1 point on a share nine times in ten, but another choice of orbitals often changes a share by 10 to 60% of itself, and typically moves a centre by 0.1 eV, or by 0.3 for an early metal's d and 0.7 for a metal's p."}, "notes": ["Our DFT code projects the states on free atoms' orbitals, made orthogonal by Löwdin's method, and our own script averages over energy, so counts and shares are approximate.", "A shell's centre is the mean energy of the middle 80% of its filled states, over all its element's atoms, and its marks are the means around their 10% and 90% points. Its count includes its share of the bonds, so a formally empty shell has one too.", "What a shell has below the lowest energy that is counted, as in the 2s bands of N, O and F, is left out, so its count can be short.", "Energies are from the valence-band top, and states are counted down to −12 eV. A shell may have gaps between its marks, so its centre is a mean and needn't be a level. Weight in a distant band can pull a mark far out, and the centre too.", "The shares of the highest filled and the lowest empty state are means over any states that are degenerate with them. Those within 0.3 eV can differ, since a flatter band nearby can outweigh that state.", "The rest of the states lies in shells that aren't named, such as most elements' outer s, or in no orbital, as between the atoms. Most metals' empty p shells aren't projected on, so their neighbours' counts and shares take in part of that weight.", "The d shell of La is wide enough to take in part of the neighbours' states, so its weight in the filled states can be too high.", "The f shell of La is empty in the free atom, so its count is mixed in from other states, and its weight in the filled states depends much on the projection.", "The remaining notes are on the crystal's structure and ground state.", "r²SCAN can choose the wrong magnetic order, or give one to a crystal that really has none."], "caution": "The crystal's structure or ground state is in some doubt; see the notes after the results.", "structure": {"cell": {"a": 5.417, "c": 3.891}, "sites": [["La", "2c", 0, 0.5, 0.5], ["Cu", "2a", 0, 0, 0], ["O", "2b", 0, 0, 0.5], ["O", "4g", 0.217, 0.717, 0]], "relaxed_in": "r²SCAN", "starting_structure": "a calculated one from the Alexandria database"}, "values": {"filled_shells": {"La 5d": {"electrons_per_atom": 1.1, "centre_eV": -3.17, "lower_mark_eV": -5.4, "upper_mark_eV": -1.5}, "La 4f": {"electrons_per_atom": 0.2, "centre_eV": -2.16, "lower_mark_eV": -4.9, "upper_mark_eV": -1.0}, "Cu 3d": {"electrons_per_atom": 8.9, "centre_eV": -3.72, "lower_mark_eV": -5.7, "upper_mark_eV": -1.4}, "O 2p": {"electrons_per_atom": 4.9, "centre_eV": -2.85, "lower_mark_eV": -5.7, "upper_mark_eV": -1.0}}, "shares_within_0.3_eV_of_the_valence_band_top_percent": {"O 2p": 71, "Cu 3d": 25, "La 5d": 1, "the rest": 3}, "shares_within_0.3_eV_of_the_conduction_band_bottom_percent": {"Cu 3d": 51, "O 2p": 38, "La 4f": 1, "La 5d": 1, "the rest": 10}, "shares_of_the_highest_filled_state_percent": {"O 2p": 72, "Cu 3d": 24, "the rest": 3}, "shares_of_the_lowest_empty_state_percent": {"Cu 3d": 55, "O 2p": 32, "La 4f": 1, "the rest": 12}}, "ground_state": {"method": "r²SCAN", "program": "our DFT code", "energy_above_hull_meV_per_atom": 14, "magnetic_order": "antiferromagnetic"}, "notes_on_the_results": {"notes": ["The remaining notes are on the crystal's structure and ground state.", "The crystal lies 14 meV per atom above another structure of this formula, a measured one (COD 1551940) in space group R-3c.", "Without a U, the gap in r²SCAN of a compound with moments on an open d shell can be several times too narrow."]}, "run_times": {"this_property": ["Our DFT code, r²SCAN single point with density of states (20 atoms, 144 k-points, 700-point k-mesh for the density of states, spin-polarised): 30 s on 16 vCPUs (AMD EPYC)."]}}